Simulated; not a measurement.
{"formula": "AgMnS2", "space_group": "C2/m", "property": "band gap", "method": {"name": "HSE06, without phonons or spin–orbit coupling", "program": "dft", "known_error": "In our tests HSE06 left no gap in two magnets that are measured to have one of about 1 eV or more."}, "notes": ["The calculation keeps the crystal's symmetry, so it could miss a gap that needs orbitals or charges to order, or atoms to pair.", "The remaining notes are on the crystal's structure and ground state.", "Without a U, r²SCAN can turn an insulating sulfide or selenide with moments into a metal, as r²SCAN did GaV₄S₈ in our tests, though most such metals had no gap in HSE06 either.", "r²SCAN can give a metal moments that are too large, or that the real one lacks, and can choose the wrong order."], "caution": "The crystal's structure or ground state is in some doubt; see the notes after the results.", "values": {"band_gap_eV": 0.0}, "structure": {"cell": {"a": 5.976, "b": 3.658, "c": 7.672, "beta": 110.24}, "sites": [["Ag", "2a", 0, 0, 0], ["Mn", "2c", 0, 0, 0.5], ["S", "4i", 0.2463, 0, 0.3174]], "relaxed_in": "r²SCAN", "starting_structure": "a calculated one from the Alexandria database"}, "ground_state": {"method": "r²SCAN", "program": "dft", "energy_above_hull_meV_per_atom": 28, "band_gap_eV": 0.0, "magnetic_order": "antiferromagnetic"}, "notes_on_the_results": {"notes": ["The valence and conduction bands overlap, by at least 0.24 eV.", "The remaining notes are on the crystal's structure and ground state.", "The crystal's relaxation began in space group R-3m with 4 atoms in the primitive cell, and didn't keep that symmetry.", "The pattern of the opposed spins is in doubt, since the order that was lowest in rougher runs seems to lack a change of structure by which the ground state gained.", "Against the structure on which the magnetic orders were first compared, the lowest one's relaxation strains the crystal by up to 11.9% and shifts atoms by up to 0.22 Å."]}, "run_times": {"this_property": ["HSE06 single point with band energies, 2 runs (8 atoms, 96 k-points, bands at 13 k-points, spin-polarised): 5.5 to 8.7 min each on 16 vCPUs (AMD EPYC).", "PBEsol+U single point, 2 runs (8 atoms, 18 k-points, spin-polarised): 5 to 6 s each on 4 vCPUs (AMD EPYC).", "PBEsol+U search for the lowest filling of the orbitals (8 atoms, 18 k-points, spin-polarised, light settings): 11 s on 4 vCPUs (AMD EPYC).", "Together these used 3.8 vCPU-hours."]}}